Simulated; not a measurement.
{"formula": "Mn4Si7", "space_group": "P-4c2", "property": "effective masses", "method": {"name": "r²SCAN without spin–orbit coupling or phonons, as the bare bands' conductivity masses, averaged over each edge's carriers at 300 K", "program": "The DFT code and BoltzTraP2 26.3.1"}, "notes": ["A carrier's mass is the harmonic mean over directions.", "The distance to the next band is the least at one k-point, among the states within 0.1 eV of the edge.", "A density-of-states mass is that of one band with both spins which would hold as many carriers.", "The moments are held in their order, which a real crystal may have lost at 300 K. Another order, even of nearly the same energy, can halve or double a heavy mass.", "The remaining notes are on the crystal's structure and ground state.", "A real form can lie above another if it is made at high pressure or temperature. DFT can also misrank two forms, as r²SCAN puts rutile above anatase, and hcp Co above bcc.", "In an intermetallic compound, boride, carbide or silicide of a transition metal, the gap in r²SCAN can be too wide as well as too narrow.", "r²SCAN can choose the wrong magnetic order, or give one to a crystal that really has none."], "caution": "Some of these results are doubtful; see the notes after them.", "values": {"electron_mass_mₑ": 6.3, "electron_masses_by_direction_mₑ": {"in the ab plane": 4.5, "along c": 32}, "electron_density_of_states_mass_mₑ": 9.5, "effective_density_of_conduction_states_at_300_K_per_cm3": 7.3e+20, "conduction_bottom_at": "X", "distance_to_the_next_conduction_band_of_its_spin_eV": 0.0, "distance_to_the_conduction_bottom_of_the_other_spin_eV": 0.03, "hole_mass_mₑ": 3.8, "hole_masses_by_direction_mₑ": {"in the ab plane": 3.5, "along c": 4.6}, "hole_density_of_states_mass_mₑ": 5.1, "effective_density_of_valence_states_at_300_K_per_cm3": 2.9e+20, "valence_top_at": "M", "distance_to_the_next_valence_band_of_its_spin_eV": 0.0, "distance_to_the_valence_top_of_the_other_spin_eV": 0.0}, "structure": {"cell": {"a": 5.463, "c": 17.194}, "sites": [["Mn", "2a", 0, 0, 0.25], ["Mn", "2c", 0, 0, 0], ["Mn", "4h", 0.5, 0.5, 0.1302], ["Mn", "4i", 0, 0.5, 0.0651], ["Mn", "4i", 0, 0.5, 0.3086], ["Si", "4e", 0.3339, 0.3339, 0.25], ["Si", "8j", 0.1593, 0.3219, 0.6827], ["Si", "8j", 0.1561, 0.1977, 0.3868], ["Si", "8j", 0.2281, 0.3462, 0.9604]], "relaxed_in": "r²SCAN", "starting_structure": "a measured one from the Crystallography Open Database"}, "ground_state": {"method": "r²SCAN", "program": "dft", "energy_above_hull_meV_per_atom": 18, "magnetic_order": "ferrimagnetic"}, "notes_on_the_results": {"notes": ["The remaining notes are on the crystal's structure and ground state.", "The crystal lies 18 meV per atom above another structure of this formula, one from our own calculations in space group C2/m."], "on_the_method": {"known_error": "We have no test on magnets or on bands as narrow as its electrons' and holes', whose masses depend strongly on the functional, and whose real carriers often hop as small polarons."}}, "run_times": {"this_property": ["r²SCAN single point with band energies, 8 runs (44 atoms, 100 k-points, spin-polarised): from 3.0 min (bands at 3 k-points) to 16 min (bands at 160 k-points) on 16 vCPUs, summing to 85 min.", "BoltzTraP2, band interpolation and Boltzmann transport (44 atoms, 56 bands, 292 irreducible k-points): 25 s on 4 vCPUs (AMD EPYC).", "Together these used 23 vCPU-hours."]}}